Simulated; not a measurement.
{"material": "LaSn₃ on diamond(110)", "family": "contacts to diamond", "design": {"semiconductor": "diamond", "face": "(110)", "contact": "LaSn3", "termination": null}, "name": "LaSn₃ on diamond(110)", "semiconductor": "diamond", "semiconductor_face": "(110)", "contact": "LaSn3", "contact_structure": "relaxed from COD 5910073", "contact_space_group": "Pm-3m", "spin": "none, so any magnetic order is left out", "terminating_element": null, "segregated_element": null, "method": "Periodic cells of alternating semiconductor and contact, each with two interfaces and its own orientation of the contact, which takes the strain. The learned potential PET-MAD chose each cell's endings and arrangement. Our DFT code then relaxed all but the semiconductor's middle in r²SCAN (PAW, 480 eV). A barrier joins r²SCAN's Fermi level to the bulk's HSE06 band edges through the electrostatic potential in that middle, with spin–orbit coupling in the valence edge. It and the interface energy are means of the cell's two interfaces. The interface energy is against the bulk semiconductor and the strained contact, whose strain energy is the learned potential's, at the chemical potentials given, which are in the middle of any range that is left free, and against the pure element for any added atoms. That with no reservoir has each cell at the potentials that favour it least, of those that the two crystals allow. A relaxation has settled once its forces are under 0.12 eV/Å and the next step promises under 0.03 eV, or once they are under 0.35 eV/Å and two steps have gained under 0.03 eV.", "check_against_measurements": {"summary": "This method failed its comparison with measurements on such contacts. Against published hole barriers of 38 contacts on bare or terminated diamond, it was 0.62 eV off (root mean square), and 0.31 eV too high on average. The difference between two contacts or terminations was 0.66 eV off, which ties with the 0.67 eV of predicting none. Compounds and interface energies are unchecked. That comparison came before terminated faces were made to keep their order, and a rerun of most of those cases was no better. The calculated gap is 5.30 eV, against a measured 5.47 (as quoted by Baumann and Nemanich, Journal of Applied Physics 83, 2072, 1998). So these values are this method's, and aren't known to be a real contact's.", "properties": {}}, "notes": ["with one cell, the barrier is that of the arrangement found, and another search could give a different one", "every interface is clean and at 0 K; the search lets the outer 3 to 4 Å of each crystal mix, which for a reactive metal can take up most or all of the contact, as that may be only 11 Å thick", "the search is short and can miss the lowest arrangement, and the barriers have no image lowering or band bending", "the k-mesh is shifted to leave out the zone's centre, so states at a band's very edge aren't sampled; a negative barrier means that the Fermi level lies in the band, and its size is rough", "VASP supplied the band edges' small steps from the k-mesh to the true extrema, and the spin–orbit shift"], "electron_barrier_eV": 3.95, "hole_barrier_eV": 1.35, "hse06_band_gap_eV": 5.3, "interface_energy_J_per_m2": 4.22, "interface_energy_with_no_reservoir_J_per_m2": 4.22, "values_are": "means over the cells", "cells_without_a_result": 0, "barrier_standard_error_eV": 0.14, "barrier_standard_error_is": "from the 0.14 eV by which such a contact's cells usually scatter", "chemical_potentials_against_the_elements_eV": {"C": 0.0, "La": -1.31, "Sn": -0.44}, "cells": [{"contact_face": "(110)", "contact_strains_percent": [4.9, 4.9], "area_angstrom2": 35.9, "formula": "C112La4Sn12", "electron_barrier_eV": 3.95, "hole_barrier_eV": 1.35, "interface_energy_J_per_m2": 4.22, "rough_electron_barriers_at_the_semiconductors_upper_and_lower_faces_from_the_field_in_its_middle_eV": [4.03, 3.87], "k_mesh": [6, 4, 1], "largest_force_eV_per_angstrom": 0.3, "relaxation_settled": true, "thickest_mixed_layer_angstrom": 0.0, "contact_atoms": 16, "contact_atoms_over_3.6_angstrom_from_the_semiconductors": 9, "structure_from_the_learned_potential": {"lattice_angstrom": [[5.035, 0.0, 0.0], [0.0, 7.121, 0.0], [-0.444, 1.45, 31.066]], "species": ["Sn", "La", "Sn", "Sn", "La", "Sn", "C", "C", "C", "C", "C", "C", "C", "C", "C", "C", "C", "C", "C", "C", "C", "C", "C", "C", "C", "C", "C", "C", "C", "C", "C", "C", "C", "C", "C", "C", "C", "C", "C", "C", "C", "C", "C", "C", "C", "C", "C", "C", "C", "C", "C", "C", "C", "C", "C", "C", "C", "C", "C", "C", "C", "C", "C", "C", "C", "C", "C", "C", "C", "C", "C", "C", "C", "C", "C", "C", "C", "C", "C", "C", "C", "C", "C", "C", "C", "C", "C", "C", "C", "C", "C", "C", "C", "C", "C", "C", "C", "C", "C", "C", "C", "C", "C", "C", "C", "C", "C", "C", "C", "C", "C", "C", "C", "C", "C", "C", "C", "C", "Sn", "Sn", "Sn", "La", "La", "Sn", "Sn", "Sn", "Sn", "Sn"], "cartesian_positions_angstrom": [[1.134, 3.835, -12.25], [1.28, 0.19, -11.784], [3.762, 5.408, -10.462], [3.82, 2.21, -10.749], [1.272, 3.723, -8.897], [1.242, 0.212, -8.563], [0.022, 6.168, -6.95], [2.486, 6.167, -6.95], [3.771, 5.446, -6.916], [1.256, 1.798, -6.872], [2.516, 2.62, -6.874], [-0.006, 2.62, -6.876], [1.254, 5.326, -6.862], [3.773, 1.919, -6.763], [3.765, 4.455, -5.729], [3.774, 0.847, -5.703], [2.51, 0.007, -5.682], [-0.003, 0.0, -5.674], [2.508, 3.581, -5.664], [5.024, 3.589, -5.669], [1.252, 0.868, -5.659], [1.25, 4.439, -5.655], [2.529, 6.229, -4.413], [3.779, 5.332, -4.415], [5.034, 6.222, -4.406], [5.027, 2.681, -4.408], [1.266, 5.338, -4.395], [3.776, 1.783, -4.403], [1.251, 1.781, -4.401], [2.518, 2.673, -4.401], [0.0, 0.0, -3.147], [3.777, 4.451, -3.147], [0.0, 3.561, -3.147], [3.777, 0.89, -3.147], [2.518, 0.0, -3.147], [1.259, 4.451, -3.147], [2.518, 3.561, -3.147], [1.259, 0.89, -3.147], [1.259, 1.78, -1.888], [0.0, 6.231, -1.888], [1.259, 5.341, -1.888], [0.0, 2.67, -1.888], [3.777, 1.78, -1.888], [2.518, 6.231, -1.888], [3.777, 5.341, -1.888], [2.518, 2.67, -1.888], [2.518, 3.561, -0.629], [1.259, 0.89, -0.629], [2.518, 0.0, -0.629], [1.259, 4.451, -0.629], [0.0, 3.561, -0.629], [3.777, 0.89, -0.629], [0.0, 0.0, -0.629], [3.777, 4.451, -0.629], [3.777, 5.341, 0.629], [2.518, 2.67, 0.629], [3.777, 1.78, 0.629], [2.518, 6.231, 0.629], [1.259, 5.341, 0.629], [0.0, 2.67, 0.629], [1.259, 1.78, 0.629], [0.0, 6.231, 0.629], [0.0, 0.0, 1.888], [3.777, 4.451, 1.888], [0.0, 3.561, 1.888], [3.777, 0.89, 1.888], [2.518, 0.0, 1.888], [1.259, 4.451, 1.888], [2.518, 3.561, 1.888], [1.259, 0.89, 1.888], [1.259, 1.78, 3.147], [0.0, 6.231, 3.147], [1.259, 5.341, 3.147], [0.0, 2.67, 3.147], [3.777, 1.78, 3.147], [2.518, 6.231, 3.147], [3.777, 5.341, 3.147], [2.518, 2.67, 3.147], [2.523, 0.003, 4.401], [1.269, 4.454, 4.404], [0.005, 0.004, 4.396], [3.787, 4.46, 4.406], [2.53, 3.567, 4.393], [1.264, 0.892, 4.403], [3.781, 0.894, 4.401], [0.009, 3.567, 4.415], [2.521, 6.238, 5.653], [1.264, 5.344, 5.66], [3.782, 5.348, 5.665], [0.006, 6.235, 5.658], [2.521, 2.676, 5.655], [1.257, 1.786, 5.66], [3.79, 1.788, 5.66], [5.043, 2.671, 5.674], [1.25, 4.448, 6.915], [2.522, 0.019, 6.907], [3.779, 4.451, 6.918], [2.514, 3.564, 6.913], [5.034, 7.13, 6.924], [1.255, 0.9, 6.923], [3.784, 0.909, 6.927], [5.032, 3.562, 6.937], [2.512, 6.229, 8.145], [1.257, 5.354, 8.171], [2.512, 2.659, 8.148], [3.763, 5.35, 8.179], [-0.009, 6.233, 8.212], [1.255, 1.801, 8.196], [3.765, 1.798, 8.208], [-0.008, 2.675, 8.253], [2.504, 7.124, 9.349], [2.51, 3.561, 9.358], [1.282, 4.441, 9.376], [3.74, 4.44, 9.386], [1.26, 0.833, 9.417], [3.754, 0.826, 9.424], [5.026, 0.043, 9.468], [-0.006, 3.684, 9.496], [2.504, 5.555, 11.005], [2.511, 2.105, 11.023], [0.01, 3.608, 11.792], [5.012, 0.282, 12.032], [2.549, 3.788, 13.91], [2.493, 0.352, 14.581], [0.061, 2.171, 15.784], [0.0, 5.744, 15.109], [-2.153, 3.874, 17.306], [-1.43, 6.973, 17.372]]}, "structure_relaxed_in_r2scan": {"lattice_angstrom": [[5.035, 0.0, 0.0], [0.0, 7.121, 0.0], [-1.166, 0.424, 30.842]], "species": ["Sn", "La", "Sn", "Sn", "La", "Sn", "C", "C", "C", "C", "C", "C", "C", "C", "C", "C", "C", "C", "C", "C", "C", "C", "C", "C", "C", "C", "C", "C", "C", "C", "C", "C", "C", "C", "C", "C", "C", "C", "C", "C", "C", "C", "C", "C", "C", "C", "C", "C", "C", "C", "C", "C", "C", "C", "C", "C", "C", "C", "C", "C", "C", "C", "C", "C", "C", "C", "C", "C", "C", "C", "C", "C", "C", "C", "C", "C", "C", "C", "C", "C", "C", "C", "C", "C", "C", "C", "C", "C", "C", "C", "C", "C", "C", "C", "C", "C", "C", "C", "C", "C", "C", "C", "C", "C", "C", "C", "C", "C", "C", "C", "C", "C", "C", "C", "C", "C", "C", "C", "Sn", "Sn", "Sn", "La", "La", "Sn", "Sn", "Sn", "Sn", "Sn"], "cartesian_positions_angstrom": [[1.18, 3.691, -12.109], [1.216, 0.159, -12.037], [3.753, 5.488, -10.543], [3.754, 1.789, -10.381], [1.242, 3.754, -8.828], [1.256, 0.244, -8.566], [0.029, 6.153, -6.935], [2.491, 6.152, -6.937], [3.778, 5.454, -6.852], [1.264, 1.818, -6.858], [2.522, 2.632, -6.849], [0.004, 2.631, -6.846], [1.26, 5.33, -6.821], [3.781, 1.929, -6.796], [3.781, 4.457, -5.697], [3.781, 0.852, -5.728], [2.518, 0.009, -5.686], [0.003, 0.002, -5.678], [2.519, 3.589, -5.663], [5.038, 3.585, -5.661], [1.258, 0.87, -5.672], [1.259, 4.443, -5.634], [2.515, 6.234, -4.415], [3.77, 5.35, -4.404], [5.03, 6.224, -4.411], [5.034, 2.671, -4.406], [1.258, 5.345, -4.388], [3.78, 1.789, -4.41], [1.26, 1.781, -4.4], [2.524, 2.67, -4.406], [0.0, 0.0, -3.147], [3.777, 4.451, -3.147], [0.0, 3.561, -3.147], [3.777, 0.89, -3.147], [2.518, 0.0, -3.147], [1.259, 4.451, -3.147], [2.518, 3.561, -3.147], [1.259, 0.89, -3.147], [1.259, 1.78, -1.888], [0.0, 6.231, -1.888], [1.259, 5.341, -1.888], [0.0, 2.67, -1.888], [3.777, 1.78, -1.888], [2.518, 6.231, -1.888], [3.777, 5.341, -1.888], [2.518, 2.67, -1.888], [2.518, 3.561, -0.629], [1.259, 0.89, -0.629], [2.518, 0.0, -0.629], [1.259, 4.451, -0.629], [0.0, 3.561, -0.629], [3.777, 0.89, -0.629], [0.0, 0.0, -0.629], [3.777, 4.451, -0.629], [3.777, 5.341, 0.629], [2.518, 2.67, 0.629], [3.777, 1.78, 0.629], [2.518, 6.231, 0.629], [1.259, 5.341, 0.629], [0.0, 2.67, 0.629], [1.259, 1.78, 0.629], [0.0, 6.231, 0.629], [0.0, 0.0, 1.888], [3.777, 4.451, 1.888], [0.0, 3.561, 1.888], [3.777, 0.89, 1.888], [2.518, 0.0, 1.888], [1.259, 4.451, 1.888], [2.518, 3.561, 1.888], [1.259, 0.89, 1.888], [1.259, 1.78, 3.147], [0.0, 6.231, 3.147], [1.259, 5.341, 3.147], [0.0, 2.67, 3.147], [3.777, 1.78, 3.147], [2.518, 6.231, 3.147], [3.777, 5.341, 3.147], [2.518, 2.67, 3.147], [2.519, -0.003, 4.408], [1.26, 4.448, 4.404], [0.002, -0.004, 4.408], [3.773, 4.453, 4.405], [2.519, 3.555, 4.406], [1.258, 0.887, 4.403], [3.781, 0.887, 4.405], [-0.004, 3.564, 4.412], [2.514, 6.228, 5.661], [1.254, 5.339, 5.66], [3.777, 5.342, 5.663], [-0.002, 6.228, 5.668], [2.511, 2.665, 5.662], [1.254, 1.774, 5.668], [3.774, 1.781, 5.668], [5.034, 2.663, 5.674], [1.255, 4.443, 6.916], [2.511, 0.002, 6.913], [3.772, 4.441, 6.914], [2.512, 3.548, 6.915], [5.028, 7.126, 6.931], [1.249, 0.89, 6.934], [3.773, 0.89, 6.93], [5.031, 3.564, 6.94], [2.513, 6.214, 8.143], [1.258, 5.343, 8.174], [2.511, 2.645, 8.162], [3.769, 5.345, 8.169], [-0.003, 6.209, 8.198], [1.253, 1.781, 8.219], [3.775, 1.787, 8.211], [-0.002, 2.671, 8.247], [2.511, 7.099, 9.365], [2.512, 3.549, 9.356], [1.274, 4.421, 9.382], [3.744, 4.429, 9.382], [1.262, 0.813, 9.425], [3.758, 0.819, 9.42], [5.026, 0.03, 9.431], [-0.011, 3.674, 9.493], [2.522, 5.531, 10.983], [2.522, 2.11, 11.05], [0.006, 3.584, 11.866], [5.047, 0.211, 11.946], [2.531, 4.074, 14.018], [2.54, 0.561, 14.104], [0.027, 2.044, 15.369], [0.024, 6.188, 15.472], [-2.474, 2.664, 17.289], [-2.49, 5.694, 17.207]]}}], "run_times": ["structure search with the learned potential PET-MAD (128 atoms): 614 s on 16 vCPUs (AMD EPYC).", "r²SCAN relaxation in our DFT code (128 atoms): 199 s on 16 vCPUs (AMD EPYC).", "r²SCAN single point in our DFT code (128 atoms): 117 s on 16 vCPUs (AMD EPYC)."]}